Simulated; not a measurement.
{"step": "SiF3* → SiF2* + F*", "face": "tetragonal WSi₂(112)", "about": "Part of a network of reactions for the thermal atomic layer deposition of WSi2 on itself. The slab was cut from the crystal at rev-vdW-DF2's lattice (a = 3.226, c = 7.858 Å), and is 8.4 Å thick, with its lowest 57% of atoms held and Si outermost. In rev-vdW-DF2 it had the lowest surface energy of 19 endings of 9 low-index faces that aren't polar, each in its smallest cell, at chemical potentials midway between those of the film's equilibria with its two neighbouring solids. In rev-vdW-DF2's tests of this slab with Cl, CO and an adatom, a finer k-mesh than the energies' moved an energy of adsorption by up to 0.005 eV (0.3%), a wider cell (where the site was the same) by 0.04 eV (2.4%), and more held layers by 0.09 eV (5.5%), where the percentages are of those energies' mean size. Its outer atoms shift off their symmetric places, in patterns that lie within 0.02 eV a cell of one another. The film is taken to be this form of the crystal, though it may grow in another, or be amorphous.", "method": "Plane-wave PAW DFT in our DFT code. rev-vdW-DF2 made the structures and vibrations, from starts that learned potentials proposed, and r²SCAN+rVV10, optB88-vdW and RPBE are single points on those structures. optB88-vdW is close kin to rev-vdW-DF2, so their agreement shows little, and RPBE has no dispersion, so it binds large fragments too weakly. A star marks what is adsorbed. Each fragment is alone in its cell on a clean face, where a film that grows is crowded and rough. Energies are electronic, with no zero-point energy unless they say so. The slab is W24Si60, with its lowest 48 atoms held, in a cell of 1.24 nm² by 25 Å, with a dipole correction. Its k-mesh is 2×2 shifted for structures and 3×3 for energies, which are extrapolated from a Gaussian smearing of 0.2 eV. Each energy had a search for lower electronic states. rev-vdW-DF2's also tested for a magnet, and the other methods have spin only where it found one. Wavenumbers are with the slab held still, so by the reduced mass the stretch of a bond to one of its atoms is too low, by up to about half where that atom is much the lighter. Reactants and products are each at their lowest found, and apart, from runs that aren't among those timed here. Atoms count as bonded within 1.22 times the sum of their covalent radii plus 0.1 Å, and hollows of different stacking aren't told apart.", "search": "The learned potential PET-MAD began 18 scans and 40 guesses with the bonds half made, and refined the lowest, which it also tried at 24 other places. Another learned potential climbed from 32 copies of the lowest tops. DFT tried 3 of the lowest paths, and a lower one may exist. Moves between sites and conformers are taken to be faster than the step. One calculator jumped between all these structures, which is the likely cause of any warning on its trajectory's energy.", "known_errors": ["Against 15 barriers of small molecules on Ru, Rh, Ir and NiAl, derived from measurements (three are those of functionals that match molecular beams, one of them RPBE), the mean absolute error was 0.41 eV (46% of the mean size) in rev-vdW-DF2, 0.50 (55%) in r²SCAN+rVV10, 0.35 (39%) in optB88-vdW and 0.16 (18%) in RPBE. On average rev-vdW-DF2 put the 7 from the gas 0.56 eV (77%) too low, the 5 splittings on the surface 0.29 eV (31%) too low and the 3 recombinations 0.28 eV (22%) too high. In rev-vdW-DF2, 29 differences between them of over 0.2 eV (0.87 on average) were 58% off, and 86% had the right sign. So rev-vdW-DF2 missed our pass mark (0.2 eV and 25%, with differences under 50% off and 85% right in sign). RPBE met it. Trends between faces are barely tested. No measured case had a halogen, a precursor or a large ligand, or was on Mo or a silicide.", "A random 162 steps were searched again on PET-MAD alone, about three times as hard and from another seed. In rev-vdW-DF2 its top was over 0.1 eV lower (about 14% of a typical barrier) in 24, and that much higher in 11. Only 10 of the lower ones were converged saddles that lead to the products, and those were at most 0.5 eV lower.", "As a test of the program alone, VASP made r²SCAN+rVV10 single points on the same structures for 1099 steps of smaller fragments without spin. Its barriers differed from our DFT code's by a mean 0.004 eV (0.6% of their mean size), and by at most 0.03."], "outcome": "The top is a saddle that was converged on DFT's forces, with a negative curvature along its mode. DFT relaxations from its two sides gave the structures before and after it. Those could stop at 0.05 eV/Å, so either may be a shelf and no true minimum.", "top_above_the_reactants_eV": {"rev-vdW-DF2": 0.39, "r²SCAN+rVV10": 0.38, "optB88-vdW": 0.46, "RPBE": 0.68, "range": "0.30 eV, 63% of their mean size (0.08 eV without RPBE)"}, "reaction_energy_eV": {"rev-vdW-DF2": -0.06, "r²SCAN+rVV10": -0.14, "optB88-vdW": -0.01, "RPBE": 0.12, "range": "0.26 eV, of values near zero (0.13 eV without RPBE)", "signs": "differ, but only by RPBE's"}, "rates": {"about": "By transition-state theory, at kT/h over the highest in free energy of the top and the two sides, with no tunnelling, diffusion or count of equivalent paths. Where two fragments meet, a constant is per site, and is to be multiplied by both coverages. The adsorbate's atoms vibrate harmonically on a rigid slab, with imaginary modes and those under 50 cm⁻¹ raised to that, which understates the entropy of what is loosely bound.", "°C": [200, 300, 400], "forward": {"rev-vdW-DF2_zero_point_change_to_the_top_eV": -0.02, "rev-vdW-DF2_prefactor_over_the_top_at_300_°C_per_s": "7.9e+11", "log10_rate_constant_per_s": {"rev-vdW-DF2": [8.0, 8.7, 9.2], "r²SCAN+rVV10": [8.0, 8.7, 9.2], "optB88-vdW": [7.2, 8.0, 8.6], "RPBE": [4.9, 6.1, 7.0], "range": [3.1, 2.6, 2.2], "range_without_RPBE": [0.8, 0.7, 0.6]}}, "backward": {"rev-vdW-DF2_zero_point_change_to_the_top_eV": 0.0, "rev-vdW-DF2_prefactor_over_the_top_at_300_°C_per_s": "2.1e+12", "log10_rate_constant_per_s": {"rev-vdW-DF2": [7.5, 8.4, 9.0], "r²SCAN+rVV10": [6.7, 7.7, 8.4], "optB88-vdW": [7.3, 8.2, 8.8], "RPBE": [6.4, 7.4, 8.1], "range": [1.1, 1.0, 0.9], "range_without_RPBE": [0.8, 0.7, 0.6]}}}, "in_rev-vdW-DF2": {"apart": {"SiF3*": "Si to 1 Si", "F*": "F to 1 Si", "SiF2*": "Si to 1 Si and 1 W"}, "along_the_path": {"before": {"eV_against_the_top_on_the_structures_mesh": -0.01, "parting_Si2–F3_Å": 1.65, "bonded": "Si to 1 Si and 1 W"}, "top": {"eV_against_the_top_on_the_structures_mesh": 0.0, "parting_Si2–F3_Å": 1.7, "bonded": "Si to 2 Si and 1 W; F to 1 Si"}, "after": {"eV_against_the_top_on_the_structures_mesh": -0.44, "parting_Si2–F3_Å": 2.93, "bonded": "Si to 1 Si and 1 W; F to 1 Si"}}, "at_the_top": {"bonds_to_the_slab_Å": {"Si2–W(s)": [2.52], "Si2–Si(s)": [2.83, 2.88], "F3–Si(s)": [2.2]}, "own_bonds_Å": {"F1–Si2": 1.61, "Si2–F3": 1.7, "Si2–F4": 1.61}, "bader_charge_e": -0.42, "bader_charges_e": {"F1": -0.86, "Si2": 2.16, "F3": -0.86, "F4": -0.86}, "work_function_eV": {"clean": 4.63, "with_it": 5.03}, "d_band_centre_of_the_bonded_atoms_when_clean_eV": -0.31, "largest_move_of_a_slab_atom_Å": 0.33, "wavenumbers_cm-1": "39 50 77 167 172 181 286 300 419 619 801 851", "structure_Å": "F1 0.00 0.00 2.30; Si2 -0.46 1.28 1.44; F3 0.74 2.37 1.95; F4 -1.72 1.85 2.25; W(s) -0.47 1.23 -1.08; Si(s) 1.60 2.62 -0.06; Si(s) -1.95 -0.60 -0.06"}}, "doubts": ["Some of these results are doubtful; see the notes after them."], "notes_on_the_results": {"doubts": ["On a rigid slab the saddle has no imaginary mode, so its lowest one is left out of the rates."]}, "run_times": ["a search for a fragment's poses with the learned potential PET-MAD (88 atoms): 540 s on 16 vCPUs (AMD EPYC).", "a search for a step's saddles with the learned potential PET-MAD (88 atoms): 921 s on 16 vCPUs (AMD EPYC).", "rev-vdW-DF2 search for a saddle and its ends in our DFT code, with the learned potential PET-MAD choosing the steps (88 atoms): 617 s on 16 vCPUs (AMD EPYC).", "rev-vdW-DF2 relaxation of a slab in our DFT code (84 atoms): 26 s on 16 vCPUs (AMD EPYC).", "rev-vdW-DF2 single point on a slab in our DFT code, with a search for lower electronic states, 3 runs (84 to 88 atoms): 16 to 301 s each on 16 vCPUs (AMD EPYC).", "r²SCAN+rVV10 single point on a slab in our DFT code, with a search for lower electronic states, 2 runs (84 to 88 atoms): 82 to 141 s each on 16 vCPUs (AMD EPYC).", "optB88-vdW single point on a slab in our DFT code, with a search for lower electronic states, 2 runs (84 to 88 atoms): 29 to 74 s each on 16 vCPUs (AMD EPYC, Intel Xeon).", "RPBE single point on a slab in our DFT code, with a search for lower electronic states, 2 runs (84 to 88 atoms): 19 to 41 s each on 16 vCPUs (AMD EPYC).", "searches for saddles and their ends with a learned potential, and not DFT (88 atoms): 20 s on one shared H100.", "rev-vdW-DF2 force constants of an adsorbate by finite differences in our DFT code (88 atoms): 365 s on 16 vCPUs (AMD EPYC)."]}